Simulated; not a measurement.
{"formula": "CsMn2PdBr8", "space_group": "P-1", "property": "relaxed structure and formation energy", "method": {"name": "r²SCAN+U+rVV10 (U = 1.7 eV on Mn)", "program": "dft", "known_error": "On oxides and halides with a U in our tests, it missed measured formation enthalpies by 0.03 eV per atom and volumes by 2% on average. Its competing phases and elements may have used any of our builds. Put on one zero, their energies agreed within 0.13 meV per atom in nine of ten, but about one magnetic run in fifty ended in another state."}, "notes": ["A learned potential took the relaxation's first steps, and DFT finished it. No distortion of lower symmetry was looked for, except any that an order of spins or orbitals brings, so the crystal may be unstable against one.", "The hull is built from a list of measured and predicted phases of these elements, in the same method. Most of those were relaxed by a learned potential and then loosely by DFT, which in a few left the potential's cell as it was.", "The energies of the metals with a U, and of O₂, F₂ and Cl₂, each have a shift that is fitted to measured formation enthalpies.", "A label such as Br1 counts that element's sites, in the structure's order.", "Our list of phases has no other structure of this formula, so none was compared.", "Its gap is called direct or indirect in the zone of the magnetic cell, which is twice as large as the crystal's primitive cell and folds its bands.", "r²SCAN+U+rVV10 can choose the wrong magnetic order, or give one to a crystal that really has none."], "caution": "Some of these results are doubtful; see the notes after them.", "values": {"formation_energy_eV_per_atom": -1.039, "energy_above_hull_meV_per_atom": 88, "band_gap_eV": 0.53, "gap_is_direct": true, "least_direct_gap_eV": 0.53, "density_g_per_cm3": 4.57, "volume_Å3_per_atom": 29.91, "magnetic_order": "antiferromagnetic", "kind_of_order_is_decided_in_this_method": false, "net_moment_μB_per_formula_unit": 0.0, "dimensions_of_bonding": 3, "is_polar": false, "nearest_neighbours_Å": {"Mn–Br": 2.44, "Pd–Br": 2.49, "Cs–Br": 3.73}, "neighbours": {"Cs": "12 Br at 3.73 to 3.93 Å [CsBr₁₂ cuboctahedron]", "Mn": "4 Br (1 at 2.44, 1 at 2.49 and 2 at 2.57 Å) [MnBr₄ tetrahedron, angles 103 to 117°]", "Pd": "6 Br (2 at 2.49, 2 at 2.51 and 2 at 2.72 Å) [PdBr₆ octahedron]", "Br1, Br2 and Br3": "1 Pd at 2.49 to 2.72 Å, 1 Mn at 2.49 to 2.57 Å (Pd–Br–Mn 116 to 122°) and 1 Cs at 3.73 to 3.85 Å", "Br4": "1 Mn at 2.44 Å and 3 Cs (1 at 3.74, 1 at 3.89 and 1 at 3.93 Å)"}, "lowest_mixture_of_other_formulas": [{"formula": "MnBr2", "space_group": "P-3m1", "share_of_atoms": 0.5, "formation_energy_eV_per_atom": -1.259, "structure_is_from": "the Materials Project"}, {"formula": "Cs2PdBr6", "space_group": "Fm-3m", "share_of_atoms": 0.375, "formation_energy_eV_per_atom": -1.194, "structure_is_from": "the Materials Project"}, {"formula": "PdBr2", "space_group": "P2_1/c", "share_of_atoms": 0.125, "formation_energy_eV_per_atom": -0.4, "structure_is_by_analogy": true}], "energy_above_that_mixture_meV_per_atom": 88}, "structure": {"cell": {"a": 6.575, "b": 6.605, "c": 9.346, "alpha": 91.77, "beta": 91.41, "gamma": 117.66}, "sites": [["Cs", "1a", 0, 0, 0], ["Mn", "2i", 0.3437, 0.668, 0.2718], ["Pd", "1b", 0, 0, 0.5], ["Br", "2i", 0.029, 0.3222, 0.6636], ["Br", "2i", 0.291, 0.9606, 0.6552], ["Br", "2i", 0.3332, 0.3007, 0.3372], ["Br", "2i", 0.3339, 0.6716, 0.0105]], "relaxed_in": "r²SCAN+U+rVV10 (U = 1.7 eV on Mn)", "before_relaxation": {"source": "a calculated one from the Alexandria database", "space_group": "P-3", "cell": {"a": 6.819, "c": 10.076}, "sites": [["Cs", "1a", 0, 0, 0], ["Mn", "2d", "1/3", "2/3", 0.2847], ["Pd", "1b", 0, 0, 0.5], ["Br", "2d", "1/3", "2/3", 0.0451], ["Br", "6g", 0.0094, 0.3127, 0.6536]]}}, "notes_on_the_results": {"notes": ["The crystal's relaxation began in space group P-3 with 12 atoms in the primitive cell, and didn't keep that symmetry.", "Through its 4 Br, Mn shares corners with 3 Pd. Through its 6 Br, Pd shares corners with 6 Mn. That count leaves out Cs.", "The formation energy is relative to bcc Cs, Mn's fitted energy, fcc Pd (ferromagnetic in r²SCAN+rVV10, unlike the real metal; the moments lower that metal by about 10 meV per Pd atom) and solid Br₂.", "The magnetic order is undecided, since the lowest states are too close to rank with confidence.", "Against the structure on which the magnetic orders were first compared, the lowest one's relaxation strains the crystal by up to 4.3% and shifts atoms by up to 0.07 Å.", "Occupations of the d shells' natural orbitals, out of 1 for each spin, with U = 1.7 eV on Mn: Mn, majority 1.00 × 2, 0.99 × 2, 0.98 and minority 0.09, 0.07 × 2, 0.04, 0.03.", "The crystal has moments on Pd, which has no U, and in our tests on such compounds the gap in r²SCAN+U+rVV10 was typically a third of HSE06's."]}, "run_times": {"relaxation_and_ground_state": ["The learned potential PET-OMat, first guess at the structure, which DFT may not use (12 atoms): 9 s on 4 vCPUs (AMD EPYC).", "r²SCAN+U+rVV10 single point, 6 runs (12 atoms, spin-polarised): from 19 s (36 k-points, light settings) to 76 s (48 k-points, light settings) on 4 vCPUs (Intel Xeon), summing to 3.2 min.", "r²SCAN+U+rVV10 single point, 26 runs (spin-polarised): from 4 s (12 atoms, 72 k-points, light settings) to 98 s (24 atoms, 72 k-points) on 16 vCPUs, summing to 13 min.", "r²SCAN+U+rVV10 search for the lowest filling of the orbitals (12 atoms, 9 k-points, spin-polarised, light settings): 95 s on 4 vCPUs (Intel Xeon).", "r²SCAN+U+rVV10 relaxation, 6 runs (spin-polarised): from 14 s (12 atoms, 150 k-points, 6 steps) to 4.2 min (24 atoms, 72 k-points, 12 steps) on 16 vCPUs, summing to 11 min.", "r²SCAN+U+rVV10 single point with band energies, 3 runs (24 atoms, 72 k-points, spin-polarised): from 71 s (bands at 52 k-points) to 2.9 min (bands at 113 k-points) on 16 vCPUs (Intel Xeon), summing to 5.5 min.", "Together these used 8.2 vCPU-hours."]}}